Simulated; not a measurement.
{"formula": "LaCo4Zn8", "space_group": "I4/mmm", "property": "altermagnetism and spin splitting", "method": {"name": "r²SCAN", "program": "The DFT code and BoltzTraP2 26.3.1", "known_error": "Its classing of a given order agreed with a second analysis for all 137 antiferromagnets in our tests, and r²SCAN overstated the largest splitting by 40% in the one metal that we set against photoemission (Yang et al., arXiv:2405.12575)."}, "notes": ["These values belong to the calculated collinear order, which may well not be the real one, and another order would have others.", "The remaining notes are on the crystal's structure and ground state.", "r²SCAN puts the magnetic metals Cr, Fe and Co too low in energy beside many of their compounds, so one that has been made can seem unstable, most of all where that element is among its competing phases.", "r²SCAN can give a metal moments that are too large, or that the real one lacks, and can choose the wrong order."], "caution": "The crystal's structure or ground state is in some doubt; see the notes after the results.", "structure": {"cell": {"a": 8.836, "c": 4.836}, "sites": [["La", "2a", 0, 0, 0], ["Co", "8f", 0.25, 0.25, 0.25], ["Zn", "8i", 0.351, 0, 0], ["Zn", "8j", 0.2613, 0.5, 0]], "relaxed_in": "r²SCAN", "starting_structure": "a calculated one from the Alexandria database"}, "values": {"is_altermagnet": true, "largest_spin_moment_within_a_sphere_μB": 1.63, "wave_type": "d", "mean_splitting_in_the_top_1_eV_of_filled_states_eV": 0.098, "mean_splitting_in_the_bottom_1_eV_of_empty_states_eV": 0.13, "largest_splitting_in_those_filled_states_eV": 0.594, "largest_spin_polarisation_of_a_current_percent": 6, "is_clearly_below_other_sorts_of_order": false, "best_other_order_less_best_altermagnet_meV_per_magnetic_atom": 1.9}, "ground_state": {"method": "r²SCAN", "program": "dft", "energy_above_hull_meV_per_atom": 65, "magnetic_order": "antiferromagnetic", "kind_of_order_is_decided_in_this_method": false}, "notes_on_the_results": {"notes": ["In the calculated order, spins are parallel out to 2.42 Å, and opposed in all of the Co–Co pairs at 4.42 Å and in none at 4.84 Å. The real crystal's pattern can be another.", "It is an altermagnet, of d-wave type. No translation or inversion takes one spin's atoms to the other's, but a fourfold rotation does. So the two spins' bands are split, with a sign that changes across two surfaces through Γ. Of the orders that were searched, the best that isn't an altermagnet lies within 4 meV per Co of it, which is too close to rank. An order that alternates from cell to cell is no altermagnet. For each of the 3 distinct ways to double the cell, the one that is most like this order was also run, with no atom moved from this order's own relaxed structure. The lowest of those, which alternates across the (100) planes, lies 4.6 meV per Co higher. The energy that is given for the best other order counts the lowest of the doubled cells too.", "The splittings leave out spin–orbit coupling, and are between each band and the same band of the other spin at its k-point. A mean splitting is over a mesh of 1,009 k-points that is skewed to keep off the planes where symmetry allows no splitting. The largest splitting found in the top 1 eV of the filled states is 0.59 eV, between −0.69 and −0.09 eV from the Fermi level, at a point near k = (0.57, 0.43, 0.26). Bands are paired in order of energy, which understates a splitting where they cross. By BoltzTraP2, at 300 K and with one relaxation time for both spins, a current is polarised by up to 6%, one way along [1 1 0] and the other way along [1 −1 0]. Here k is in the reciprocal axes of the conventional cell.", "The remaining notes are on the crystal's structure and ground state.", "The magnetic order is undecided, since the lowest states are too close to rank with confidence.", "Against the structure on which the magnetic orders were first compared, the lowest one's relaxation shifts atoms by up to 0.06 Å."]}, "run_times": {"this_property": ["r²SCAN single point with band energies (13 atoms, 500 k-points, bands at 504 k-points, spin-polarised): 77 s on 16 vCPUs (AMD EPYC).", "BoltzTraP2, band interpolation and Boltzmann transport for one spin (13 atoms, 6 bands, 200 irreducible k-points): 3 s on 16 vCPUs (AMD EPYC).", "r²SCAN single point, 4 runs (spin-polarised): from 15 s (13 atoms, 256 k-points) to 35 s (26 atoms, 128 k-points) on 16 vCPUs (AMD EPYC), summing to 1.7 min.", "Together these used 49 vCPU-minutes."]}}